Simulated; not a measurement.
{"material": "Pm-3m TmTl(100) on Fm-3m ErAs(100)", "family": "joints between two conductors", "design": {"substrate": "ErAs", "film": "TmTl", "fit": 1}, "method": "One abrupt interface between two stoichiometric slabs in vacuum, at 0 K, with the film strained to the substrate. Indices are on the axes of each space group's standard setting. Each crystal was relaxed beforehand in r²SCAN+rVV10 in VASP. The learned potential PET-MAD ranked its faces and endings, and with D3 chose the arrangement, and but for magnetic metals and some other magnets set the film's thinning and inner displacements and each slab's far face, which DFT holds as they are. r²SCAN+rVV10 in our DFT code (PAW, 480 eV, dipole correction) relaxed up to 6 Å on each side of the interface, and the same atoms of each slab alone, for up to three pairs of endings. The values are those of the pair with the highest work of separation less the cost of its two cuts, which is the potential's less what the bare slabs gain in DFT.", "check_against_measurements": {"summary": "The works were compared with published values for 30 pairs. The 6 pairs of solid elements, whose values rest on estimated surface energies, were 0.27 J/m² off (root mean square), but the 24 of a metal on a carbide, nitride or boride, mostly measured as liquid drops and then raised by 28% (the median by which the solid metals' calculated surface energies exceed their liquids' measured surface tensions), were 1.3 J/m² too high on average, and their differences hardly beat predicting none (1.15 against 1.26 J/m²). The work functions of 41 faces, nearly all of elements, were 0.31 eV off, and 0.11 eV too low on average. Works between other compounds, and the distance, are unchecked. About a fifth of the library was added after this comparison: most of its magnets, ordered alloys and semimetals, every crystal of over 24 atoms, and those with Pr, Nd or a noble gas.", "properties": {"work of separation": {"bar": "missed, with an error in a change of 1.18 J/m², against a bar of 0.45 and 1.44 for predicting no change", "least_change_taken_as_resolved": "1.45 J/m²"}, "contact potential": {"bar": "missed, with an error in a change of 0.41 eV, against a bar of 0.30 and 0.82 for predicting no change", "least_change_taken_as_resolved": "0.45 eV"}}}, "known_limit": "Where our DFT code holds a lanthanide's 4f shell in the core, it uses pslibrary's PAW files with an added f projector. That projector was set by agreement with VASP, so a repeat in VASP isn't wholly independent.", "warnings": ["The 4f electrons of Er and Tm are held in the core, as for a trivalent atom, by pslibrary's PAW files with an added f projector that was set by agreement with VASP.", "Nothing tests how far the two crystals would react in time, or whether this interface could be grown. Other faces, endings or oxygen contents can give very different values."], "caution": "Some of these results are doubtful; see the notes after them.", "substrate": {"formula": "ErAs", "space_group": "Fm-3m", "lattice_lengths_A": [5.739, 5.739, 5.739], "face": "(100)", "cells_in_the_ending": 1, "outer_planes_before_relaxing": "ErAs, ErAs at 2.9 Å", "on_the_relaxed_bare_face": "each element's outermost atom lies at a depth of 0.0 Å for As and 0.2 Å for Er", "bare_work_function_eV": 4.08}, "film": {"formula": "TmTl", "space_group": "Pm-3m", "lattice_lengths_A": [3.707, 3.707, 3.707], "face": "(100)", "cells_in_the_ending": 1, "outer_planes_before_relaxing": "Tm, Tl at 1.9 Å", "on_the_relaxed_bare_face": "each element's outermost atom lies at a depth of 0.0 Å for Tm and 1.8 Å for Tl", "note": "The lattice lengths are the unstrained crystal's, and the bare levels the strained film's.", "bare_work_function_eV": 3.48}, "fit": "5 cells of TmTl(100) on 4 of ErAs(100), with [02-1] along [011], in 65.9 Å² and 80 atoms; the film is strained by −2.1% and −2.1% in the plane and +4.7% along its normal", "values": {"work_of_separation_J_per_m2": 1.97, "shortest_distance_across_A": 2.75, "contact_potential_eV": -0.6}, "standard_errors": {}, "definitions": {"work_of_separation_J_per_m2": "The energy to part the interface into two relaxed slabs, with the film still strained.", "shortest_distance_across_A": "The shortest distance between an atom of the substrate and one of the film.", "contact_potential_eV": "The film's work function less the substrate's, on the bare faces that join."}, "search": ["the learned potential PET-MAD, with D3's dispersion, relaxed 32 placings of 2 pairs of endings, and has a work of separation of 1.80 J/m² for this one", "ErAs ends, before relaxing and in one cell of its face, in ErAs, ErAs at 2.9 Å", "TmTl ends, before relaxing and in one cell of its face, in Tm, Tl at 1.9 Å", "the potential has no spin, and was given Y in place of Er and Y in place of Tm"], "other_endings": ["in the same DFT with TmTl ending in Tl, Tm at 1.9 Å, which ranks 1.18 J/m² behind: contact potential −0.05 eV and work of separation 0.83 J/m², with a bare work function of 4.03 eV for TmTl and Tl–As nearest across (its joined cell's furthest atom, of Tl, moved 0.41 Å)"], "bonding": "shortest distance across 2.75 Å (Tm–As, the film's atom first); contacts within 1.17 times their covalent radii and 0.7 Å of both atoms' shortest: Tm–As 13.7 per nm² at 2.75–3.16 Å, Tm–Er 6.1 per nm² at 3.33 Å", "structure": {"cell_A": [[8.116, 0.0, 0.0], [0.0, 8.116, 0.0], [0.0, 0.0, 43.2]], "symbols": "Er As Er As Er As Er As Er As Er As Er As Er As Er As Er As Er As Er As Er As Er As Er As Er As Er As Er As Er As Er As Tl Tm Tl Tm Tl Tm Tl Tm Tl Tm Tl Tm Tl Tm Tl Tm Tl Tm Tl Tm Tl Tm Tl Tm Tl Tm Tl Tm Tl Tm Tl Tm Tl Tm Tl Tm Tl Tm Tl Tm", "substrate_atoms": 40, "positions_from_the_learned_potential_A": [[8.11, 0.0, 7.59], [2.03, 2.03, 7.44], [2.03, 2.03, 10.39], [8.11, 0.0, 10.42], [0.0, 0.0, 13.32], [2.03, 2.03, 13.32], [2.03, 2.03, 16.23], [0.02, 8.1, 16.22], [0.03, 0.06, 19.01], [2.03, 2.03, 19.42], [8.11, 4.06, 7.59], [2.03, 6.09, 7.44], [2.03, 6.09, 10.39], [8.11, 4.06, 10.42], [0.0, 4.06, 13.32], [2.03, 6.09, 13.32], [2.03, 6.09, 16.15], [0.01, 4.07, 16.22], [8.07, 4.08, 19.01], [2.04, 6.09, 19.95], [4.05, 0.0, 7.59], [6.08, 2.03, 7.44], [6.08, 2.03, 10.39], [4.05, 0.0, 10.42], [4.06, 0.0, 13.32], [6.09, 2.03, 13.32], [6.09, 2.03, 16.17], [4.05, 8.1, 16.22], [4.13, 8.09, 19.01], [6.1, 2.03, 19.03], [4.05, 4.06, 7.59], [6.08, 6.09, 7.44], [6.08, 6.09, 10.39], [4.05, 4.06, 10.42], [4.06, 4.06, 13.32], [6.09, 6.09, 13.32], [6.09, 6.09, 16.23], [4.05, 4.07, 16.22], [4.05, 3.99, 19.01], [6.09, 6.09, 19.42], [3.67, 2.84, 35.76], [4.48, 5.28, 33.91], [3.67, 2.85, 31.96], [4.48, 5.28, 29.94], [3.66, 2.85, 28.0], [4.5, 5.28, 25.93], [3.8, 2.84, 23.84], [4.44, 5.63, 21.93], [5.29, 7.71, 35.76], [6.1, 2.03, 33.91], [5.29, 7.72, 31.96], [6.1, 2.04, 29.94], [5.29, 7.72, 28.0], [6.1, 2.03, 26.01], [5.31, 7.82, 23.85], [6.09, 2.01, 21.82], [0.42, 1.22, 35.76], [1.23, 3.66, 33.91], [0.42, 1.23, 31.96], [1.23, 3.66, 29.94], [0.42, 1.22, 28.0], [1.23, 3.63, 25.92], [0.28, 1.23, 23.85], [1.56, 3.66, 21.95], [2.04, 6.09, 35.76], [2.85, 0.41, 33.91], [2.04, 6.1, 31.96], [2.85, 0.41, 29.94], [2.04, 6.09, 28.0], [2.85, 0.44, 25.92], [2.04, 6.09, 24.0], [2.5, 0.4, 21.94], [6.91, 4.47, 35.76], [7.72, 6.9, 33.91], [6.91, 4.48, 31.96], [7.72, 6.9, 29.94], [6.91, 4.47, 28.0], [7.7, 6.89, 25.92], [6.88, 4.33, 23.84], [7.75, 6.54, 21.93]], "relaxed_positions_A": [[8.11, 0.0, 7.59], [2.03, 2.03, 7.44], [2.03, 2.03, 10.39], [8.11, 0.0, 10.42], [0.0, 0.0, 13.32], [2.03, 2.03, 13.32], [2.03, 2.03, 16.17], [0.01, 8.11, 16.19], [0.01, 0.07, 18.93], [2.03, 2.03, 19.28], [8.11, 4.06, 7.59], [2.03, 6.09, 7.44], [2.03, 6.09, 10.39], [8.11, 4.06, 10.42], [0.0, 4.06, 13.32], [2.03, 6.09, 13.32], [2.03, 6.09, 16.12], [0.01, 4.07, 16.19], [8.05, 4.07, 18.93], [2.03, 6.09, 19.78], [4.05, 0.0, 7.59], [6.08, 2.03, 7.44], [6.08, 2.03, 10.39], [4.05, 0.0, 10.42], [4.06, 0.0, 13.32], [6.09, 2.03, 13.32], [6.09, 2.03, 16.13], [4.05, 8.1, 16.19], [4.13, 8.11, 18.93], [6.09, 2.03, 19.01], [4.05, 4.06, 7.59], [6.08, 6.09, 7.44], [6.08, 6.09, 10.39], [4.05, 4.06, 10.42], [4.06, 4.06, 13.32], [6.09, 6.09, 13.32], [6.09, 6.09, 16.17], [4.05, 4.07, 16.19], [4.05, 3.99, 18.93], [6.09, 6.09, 19.28], [3.66, 2.83, 35.32], [4.47, 5.27, 33.48], [3.66, 2.84, 31.53], [4.47, 5.27, 29.5], [3.66, 2.84, 27.56], [4.49, 5.28, 25.59], [3.77, 2.83, 23.65], [4.45, 5.66, 21.78], [5.28, 7.7, 35.32], [6.09, 2.03, 33.48], [5.28, 7.71, 31.53], [6.09, 2.03, 29.5], [5.28, 7.71, 27.56], [6.09, 2.03, 25.68], [5.29, 7.81, 23.66], [6.09, 2.02, 21.76], [0.41, 1.21, 35.32], [1.22, 3.65, 33.48], [0.42, 1.22, 31.53], [1.22, 3.65, 29.5], [0.41, 1.22, 27.56], [1.23, 3.63, 25.58], [0.31, 1.23, 23.66], [1.6, 3.67, 21.78], [2.04, 6.08, 35.32], [2.85, 0.4, 33.48], [2.04, 6.09, 31.53], [2.85, 0.4, 29.5], [2.03, 6.09, 27.56], [2.84, 0.43, 25.58], [2.04, 6.09, 23.75], [2.46, 0.39, 21.78], [6.91, 4.46, 35.32], [7.72, 6.9, 33.48], [6.91, 4.47, 31.53], [7.72, 6.9, 29.5], [6.9, 4.46, 27.56], [7.7, 6.89, 25.58], [6.89, 4.35, 23.65], [7.74, 6.52, 21.78]], "largest_force_eV_per_A": 0.021}, "notes_on_the_results": {"warnings": ["ErAs has few states at its Fermi level, which its faces, strain or doping can therefore move, and it's calculated without spin–orbit coupling."]}, "run_times": ["structure search with the learned potential PET-MAD and D3 (80 atoms): 91 s on 16 vCPUs (AMD EPYC).", "r²SCAN+rVV10 relaxation of a slab in our DFT code, 5 runs (40 to 80 atoms): 41 to 173 s each on 16 vCPUs (AMD EPYC, Intel Xeon).", "r²SCAN+rVV10 single point of a slab in our DFT code, 2 runs (80 atoms): 280 to 616 s each on 60 vCPUs (Intel Xeon).", "r²SCAN+rVV10 single point of a slab in our DFT code, 3 runs (40 atoms): 48 to 163 s each on 16 vCPUs (AMD EPYC)."]}